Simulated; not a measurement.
{"formula": "ZnVP2O7", "space_group": "P2_1/c", "property": "magnetic ground state among collinear orders", "method": {"name": "r²SCAN+U (U = 1 eV on V)", "program": "dft", "known_error": "On oxides and halides with a U in our tests, it told rightly whether a magnet has a net moment or is an antiferromagnet in 158 of 184, missed measured ordered moments by 0.3 μB on average, and gave an order to 10 of 11 that really have none. Its competing phases and elements may have used any of our builds. Put on one zero, their energies agreed within 0.13 meV per atom in nine of ten, but about one magnetic run in fifty ended in another state."}, "notes": ["The moments are spins alone, and a site's is that within a sphere whose radius is about 0.4 of its atom's shortest bond.", "In our tests on oxides, the gap in r²SCAN with a U missed measured ones by 0.5 eV on average, and was about as often too wide as too narrow."], "caution": "Some of these results are doubtful; see the notes after them.", "values": {"magnetic_order": "antiferromagnetic", "kind_of_order_is_decided_in_this_method": true, "net_moment_μB_per_formula_unit": 0.0, "site_moments_μB": {"V": [2.27, -2.27]}, "list_of_orders": [{"order": "the ground state's order (spins opposed in all of the V–V pairs at 3.35 Å, all at 4.98 Å and all at 5.40 Å)", "energy_meV_per_magnetic_atom": -3.7}, {"order": "spins opposed in all of the V–V pairs at 3.35 Å, all at 4.98 Å and half at 5.40 Å", "energy_meV_per_magnetic_atom": -3.6}, {"order": "spins opposed in all of the V–V pairs at 3.35 Å, all at 4.98 Å and none at 5.40 Å", "energy_meV_per_magnetic_atom": -3.5}, {"order": "spins opposed in all of the V–V pairs at 3.35 Å, none at 4.98 Å and half at 5.40 Å", "energy_meV_per_magnetic_atom": -3.5}, {"order": "parallel spins", "energy_meV_per_magnetic_atom": 0}]}, "structure": {"cell": {"a": 7.031, "b": 8.447, "c": 9.036, "beta": 113}, "sites": [["Zn", "4e", 0.1949, 0.0562, 0.3122], ["V", "4e", 0.2654, 0.0747, 0.8938], ["P", "4e", 0.0312, 0.7199, 0.9679], ["P", "4e", 0.4359, 0.7305, 0.2533], ["O", "4e", 0.0177, 0.0896, 0.6584], ["O", "4e", 0.0507, 0.6171, 0.402], ["O", "4e", 0.1226, 0.2244, 0.4508], ["O", "4e", 0.2487, 0.666, 0.0965], ["O", "4e", 0.3833, 0.2371, 0.3009], ["O", "4e", 0.3798, 0.612, 0.801], ["O", "4e", 0.4719, 0.6009, 0.3784]], "relaxed_in": "r²SCAN+U (U = 1 eV on V)", "starting_structure": "a calculated one from the Materials Project"}, "ground_state": {"method": "r²SCAN+U", "program": "dft", "energy_above_hull_meV_per_atom": 14}, "notes_on_the_results": {"notes": ["By their coarse meshes of k-points, the list's energies can be several meV off.", "Learned potentials relaxed some other structures of this formula and put them higher, and DFT didn't calculate them, so one may still be lower.", "Spins are opposed in all of the V–V pairs at 3.35 Å. The spins form alternating (110) layers, 1.8 to 3.3 Å apart.", "This is the lowest state found from 14 collinear starts. The list's distances and energies, per V, are from rougher runs with fewer k-points, on the structure relaxed from parallel spins. With the full k-points, and relaxed only where that promised a gain, this state lies 3.7 meV per V below parallel spins. Relaxing this order promised next to no gain, so its structure is the one to which the parallel start relaxed. The list leaves out further states, from −3.4 up."]}}